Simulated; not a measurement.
{"formula": "Sc2Mn4Co3C3", "space_group": "C2/c", "property": "plasma frequency and Fermi velocity", "method": {"name": "r²SCAN", "program": "The DFT code and BoltzTraP2 26.3.1", "known_error": "In our tests on 28 metals, its plasma frequencies missed the measured ones by 13% in the median and were mostly too high, most of all in the magnets Fe and FeSn, at 1.7 and 2.6 times the measured."}, "notes": ["BoltzTraP2 interpolated the bands from 604 irreducible k-points. The sums over the Fermi surface are at 300 K, without spin–orbit coupling. The plasma frequency is Drude's, unscreened. All electrons are taken to have one mean free path λ, which isn't calculated. Correlations that make electrons heavier are left out.", "These are the figures of the magnetic order that is given, and can change much with that order.", "The remaining notes are on the crystal's structure and ground state.", "r²SCAN puts the magnetic metals Cr, Fe and Co too low in energy beside many of their compounds, so one that has been made can seem unstable, most of all where that element is among its competing phases.", "r²SCAN can give a metal moments that are too large, or that the real one lacks, and can choose the wrong order."], "values": {"plasma_frequency_eV": 1.41, "rms_fermi_velocity_1e5_m_per_s": 1.85, "resistivity_times_mean_free_path_1e-16_ohm_m2": 49.1, "lowest_plasma_frequency_eV": 0.67, "highest_plasma_frequency_eV": 1.75, "resistivity_times_mean_free_path_along_best_axis_1e-16_ohm_m2": 33.6, "resistivity_times_mean_free_path_along_worst_axis_1e-16_ohm_m2": 165}, "structure": {"cell": {"a": 8.752, "b": 5.067, "c": 12.785, "beta": 103.41}, "sites": [["Sc", "8f", 0.0416, 0.0816, 0.8819], ["Mn", "8f", 0.1101, 0.4066, 0.0803], ["Mn", "8f", 0.2278, 0.4211, 0.4198], ["Co", "4e", 0, 0.4224, 0.25], ["Co", "8f", 0.2532, 0.3379, 0.7487], ["C", "4c", 0.25, 0.25, 0], ["C", "8f", 0.0882, 0.2641, 0.5001]], "relaxed_in": "r²SCAN", "starting_structure": "a calculated one from the Open Quantum Materials Database"}, "ground_state": {"method": "r²SCAN", "program": "dft", "energy_above_hull_meV_per_atom": 124, "magnetic_order": "antiferromagnetic"}, "notes_on_the_results": {"notes": ["The plasma frequency is 1.75 eV along b, 1.57 at 2° from a and 0.67 at 2° from the normal to the ab plane, with a root mean square of 1.41. On their own k-mesh, these sums have 0.26 states per eV and atom at the Fermi level.", "The resistivity times λ is 33.6 × 10⁻¹⁶ Ω m² along b, 39.6 along a and 165 normal to the ab plane, with a harmonic mean of 49.1."]}, "run_times": {"this_property": ["r²SCAN single point with band energies, 6 runs (24 atoms, 363 k-points, spin-polarised): from 93 s (bands at 86 k-points) to 5.2 min (bands at 302 k-points) on 16 vCPUs, summing to 22 min.", "BoltzTraP2, band interpolation and Boltzmann transport, 3 runs (24 atoms, 20 bands): from 6 s (86 irreducible k-points) to 7 s (604 irreducible k-points) on 4 vCPUs (Intel Xeon), summing to 19 s.", "Together these used 6.0 vCPU-hours."]}}